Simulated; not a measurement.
{"formula": "Rb2MnCrS4", "space_group": "Fddd", "property": "magnetic ground state among collinear orders", "method": {"name": "r²SCAN+rVV10", "program": "dft", "known_error": "On insulators without a U in our tests, it told rightly whether a magnet has a net moment or is an antiferromagnet in 124 of 135, missed measured ordered moments by 0.4 μB on average, and gave an order to 9 of 22 that really have none. Its competing phases and elements may have used any of our builds. Put on one zero, their energies agreed within 0.13 meV per atom in nine of ten, but about one magnetic run in fifty ended in another state."}, "notes": ["The moments are spins alone, and a site's is that within a sphere whose radius is about 0.4 of its atom's shortest bond.", "Without a U, the gap in r²SCAN+rVV10 of a compound with moments on an open d shell can be several times too narrow."], "caution": "Some of these results are doubtful; see the notes after them.", "values": {"magnetic_order": "antiferromagnetic", "kind_of_order_is_decided_in_this_method": false, "net_moment_μB_per_formula_unit": 0.0, "site_moments_μB": {"Mn": [3.91, -3.91], "Cr": [1.44, -1.44]}, "list_of_orders": [{"order": "the ground state's order (spins opposed in all of the Cr–Mn pairs at 2.82 Å, none at 6.65 Å and half of the Mn–Mn pairs at 6.80 Å)", "energy_meV_per_magnetic_atom": -138}, {"order": "Cr opposed to Mn (spins opposed in all of the Cr–Mn pairs at 2.82 Å, all at 6.65 Å and none of the Mn–Mn pairs at 6.80 Å)", "energy_meV_per_magnetic_atom": -138}, {"order": "spins opposed in all of the Cr–Mn pairs at 2.82 Å, all at 6.65 Å and half of the Mn–Mn pairs at 6.80 Å", "energy_meV_per_magnetic_atom": -138}, {"order": "parallel spins (2.0 μB on Cr)", "energy_meV_per_magnetic_atom": 0}]}, "structure": {"origin_choice": 2, "cell": {"a": 5.649, "b": 13.296, "c": 23.068}, "sites": [["Rb", "16g", 0.125, 0.125, 0.446], ["Mn", "8a", 0.125, 0.125, 0.125], ["Cr", "8b", 0.125, 0.125, 0.625], ["S", "32h", 0.1002, 0.2795, 0.9287]], "relaxed_in": "r²SCAN+rVV10", "starting_structure": "a calculated one from the Alexandria database"}, "ground_state": {"method": "r²SCAN+rVV10", "program": "dft", "energy_above_hull_meV_per_atom": 49}, "notes_on_the_results": {"notes": ["By their coarse meshes of k-points, the list's energies can be several meV off.", "The magnetic order is undecided, since the lowest states are too close to rank with confidence. One of them has a net moment of 3.0 μB per formula unit, and the values are for another. Spins are opposed in all of the Cr–Mn pairs at 2.82 Å. The spins form alternating (101) layers, 2.7 Å apart.", "This is the lowest state found from 22 collinear starts. The list's distances and energies, per Mn or Cr atom, are from rougher runs with fewer k-points, on one structure close to the final one. With the two compared states relaxed and with the full k-points, this state lies 0.4 meV per Mn or Cr atom below the state that parallel spins led to. The list leaves out further states, from −138 up."]}}